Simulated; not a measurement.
{"formula": "BaTe4O9", "space_group": "C2/c", "property": "electronic permittivity and Born charges", "method": {"name": "HSE06 perturbation theory, with the ions held, on the structure from r²SCAN", "program": "dft", "known_error": "In our tests of HSE06 on 19 crystals without moments, the electronic permittivity was typically 2% from the measured one, and at worst 35% too low."}, "notes": ["The indices and the reflectance, at normal incidence, hold well below the gap and above the vibrations, and the polarisability is by Clausius and Mossotti's relation. A single permittivity is a mean over directions, and the single index and the reflectance follow from the mean electronic permittivity. The principal indices are listed lowest first, and the birefringence is their spread.", "Tensors have x along a and y in the plane of a and b, and a Born tensor is that of the atom at its site's listed position, with a row for each direction of the field. An element's sites are numbered in the structure's order.", "The structure's stability wasn't tested in HSE06.", "The values leave out spin–orbit coupling.", "The remaining notes are on the crystal's structure and ground state.", "The gap in r²SCAN is typically 20 to 30% too narrow, by our tests."], "values": {"electronic_permittivity": 3.89, "refractive_index": 1.97, "principal_refractive_indices": [1.907, 1.922, 2.087], "birefringence": 0.18, "reflectance_below_the_gap": 0.107, "electronic_polarisability_Å3_per_formula_unit": 28.1, "electronic_permittivity_tensor": [[3.7, 0, -0.02], [0, 3.64, 0], [-0.02, 0, 4.35]], "born_charges_e": [{"site": "Ba", "mean": 2.79, "tensor": [[2.81, 0.1, 0.02], [0.2, 2.77, -0.22], [-0.08, -0.07, 2.79]]}, {"site": "Te1", "mean": 4.2, "tensor": [[2.36, -0.31, 0.2], [-0.14, 4.21, -1.39], [-0.43, -0.42, 6.02]]}, {"site": "Te2", "mean": 4.15, "tensor": [[5.62, -0.85, -0.88], [-0.87, 2.83, 0.57], [-0.43, 0.43, 4.0]]}, {"site": "Te3", "mean": 4.18, "tensor": [[2.52, 0.27, 0.04], [0.15, 3.98, -1.01], [0.59, -0.96, 6.03]]}, {"site": "Te4", "mean": 4.11, "tensor": [[3.84, -0.14, 0.15], [-0.11, 3.16, 0.41], [-0.13, 1.48, 5.33]]}, {"site": "O1", "mean": -2.62, "tensor": [[-2.76, -1.14, -0.49], [-0.36, -1.23, -0.7], [0.3, -0.94, -3.86]]}, {"site": "O2", "mean": -2.32, "tensor": [[-0.96, -0.14, -0.01], [0.24, -3.05, 1.16], [-0.04, 1.02, -2.93]]}, {"site": "O3", "mean": -2.35, "tensor": [[-0.82, 0.31, -0.15], [0.1, -2.94, 1.4], [-0.31, 1.15, -3.28]]}, {"site": "O4", "mean": -2.15, "tensor": [[-3.23, 1.3, 0.91], [1.03, -1.5, -0.51], [0.71, -0.27, -1.71]]}, {"site": "O5", "mean": -1.84, "tensor": [[-2.15, 0.18, 0.05], [0.41, -1.6, 0.18], [0.66, 0.07, -1.78]]}, {"site": "O6", "mean": -1.8, "tensor": [[-1.82, 0.71, -0.02], [0.42, -2.12, 0.1], [-0.16, 0.51, -1.46]]}, {"site": "O7", "mean": -2.61, "tensor": [[-1.19, -0.22, 0.22], [-0.4, -1.32, -0.02], [-0.29, -0.96, -5.31]]}, {"site": "O8", "mean": -1.73, "tensor": [[-2.2, -0.07, 0.11], [-0.4, -1.36, 0.11], [-0.03, 0.09, -1.64]]}, {"site": "O9", "mean": -2.02, "tensor": [[-2.02, -0.8, -0.14], [-0.17, -1.83, -0.31], [-0.34, -1.04, -2.21]]}]}, "structure": {"cell": {"a": 19.693, "b": 4.55, "c": 23.294, "beta": 113.13}, "sites": [["Ba", "8f", 0.2089, 0.2174, 0.1596], ["Te", "8f", 0.0398, 0.323, 0.6528], ["Te", "8f", 0.0831, 0.348, 0.5086], ["Te", "8f", 0.1129, 0.1727, 0.2813], ["Te", "8f", 0.197, 0.0159, 0.4498], ["O", "8f", 0.0064, 0.4975, 0.0566], ["O", "8f", 0.0602, 0.2833, 0.1822], ["O", "8f", 0.0906, 0.2145, 0.746], ["O", "8f", 0.1128, 0.2611, 0.4349], ["O", "8f", 0.1261, 0.2633, 0.6412], ["O", "8f", 0.1361, 0.311, 0.0321], ["O", "8f", 0.1672, 0.0651, 0.8607], ["O", "8f", 0.203, 0.2355, 0.2763], ["O", "8f", 0.2383, 0.1782, 0.551]], "relaxed_in": "r²SCAN", "starting_structure": "a measured one from the Crystallography Open Database"}, "ground_state": {"method": "r²SCAN", "program": "dft", "energy_above_hull_meV_per_atom": 0, "magnetic_order": "none"}, "run_times": {"this_property": ["HSE06 single point (56 atoms, 5 k-points): 38 s on 16 vCPUs (AMD EPYC).", "HSE06 DFPT permittivity and Born charges with their ground state (56 atoms, 5 k-points, further k-points of its own for the field's response): 2.8 min on 32 vCPUs (AMD EPYC).", "Together these used 1.7 vCPU-hours."]}}